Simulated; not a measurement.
{"material": "amorphous SiO₂ on SiGe₃", "family": "amorphous insulators on silicon, germanium and other cubic channels", "design": {"channel": "SiGe3", "host": "Si", "guest": "Si", "share": 0.5, "nitrogen": 0}, "what": "one periodic stack of amorphous SiO₂ and SiGe₃(001), with two interfaces", "formula": "Ge64O108Si70", "method": "A stack is periodic, with two abrupt interfaces on SiGe₃(001), and has no native oxide, interlayer, hydrogen or fixed charge. The insulator has just enough extra anions to take the electrons of the faces' cut bonds. The channel is an unstrained, ordered cell of eight atoms, and not a random alloy. The insulator was melted and quenched between the faces by the learned potential PET-MAD, with every mass set to 25 u, under restraints that keep the channel whole, its back bonds free of anions, the anions apart and the film unpolarised. Then r²SCAN relaxed it for up to about eight steps at one k-point, with the channel's inner planes held, and lined up the two sides by the potentials at their atoms. The insulator's edges are medians over 6 cells of the glass alone, which PET-MAD quenched and r²SCAN relaxed. They are from PBE0 with 1/ε∞ of exact exchange, in one snapshot of PET-MAD's zero-point and 300 K vibrations. The channel's edges are HSE06's at r²SCAN's lattice, with the valence edge raised as spin–orbit coupling raises r²SCAN's. The code is our DFT code, but for the channel's lattice and spin–orbit shift and the glass's ε∞, which are VASP's.", "check_against_measurements": {"summary": "This method failed its check, against internal photoemission from one group on 12 channels and photoemission from seven groups on silicon. Between channels, a change in the insulator's conduction edge over the channel's valence edge was 0.68 eV off (root mean square), where 0.5 was allowed and predicting no change gives 0.70. A change of insulator was 0.69 eV off for electrons, against 0.64, and 0.87 for holes, against 0.92. Without silica, both were about twice as far off as predicting no change. Against internal photoemission, the conduction edges of insulators other than silica lay 0.5 eV too low on silicon, on average, and 0.5 eV too high on germanium. Barriers for holes were 0.7 eV too high on average, and Al₂O₃'s and HfO₂'s on silicon 0.9 to 2.3 eV too high. Nine of the alloy channels weren't compared, SiGe among them. The channel's gap, which the barrier for electrons subtracts, is unchecked, as are the density, the permittivity and the bonds.", "properties": {}}, "caveats": ["The potential feels no long-range field, and it sets where the ions near the interface end up, and so the interface's dipole. Melting eight pairs again in r²SCAN moved their mean barriers by up to 0.7 eV, and the standard errors leave that out.", "A stack has a gap if r²SCAN gives it over 0.3 eV at its one k-point. The others are averaged in, and the mean is unsound if they are the majority.", "By our own rule, a cell is partly crystallised if its cations' strongest Bragg peak is over half a perfect crystal's. Glassy ones have 0.15 to 0.4 of it, and some lie between.", "The hybrid's gaps of these glasses can miss those of real films by about 2 eV either way. Silica's is 9.9 eV against a measured 8.9 (Afanas'ev and Stesmans, 2000)."], "this_stack": {"electron_barrier_ev": 3.855, "hole_barrier_ev": 5.157, "r2scan_gap_at_one_k_point_ev": 0.391}, "mean_of_all_stacks": {"electron_barrier_ev": 3.938, "hole_barrier_ev": 5.075, "percent_with_a_gap": 80.0}, "partly_crystallised": false, "strongest_bragg_peak_of_the_cations": 0.192, "mean_atom_of_the_channel_faces": {"bonds_to_insulator_anions": 2.0, "bonds_to_insulator_cations": 0.0, "bonds_along_the_face": 0.0, "share_with_under_four_bonds": 0.125}, "largest_force_left_ev_angstrom": 0.143, "quench_ps": 13.8, "structure_from_learned_potential": {"lattice_angstrom": [[11.229, 0.0, 0.0], [0.0, 11.229, 0.0], [0.0, 0.0, 33.221]], "sites_fractional": [["Ge", 0.9866, 0.969, 0.4246], ["Ge", 0.2722, 0.2725, 0.4159], ["Ge", 0.03, 0.506, 0.4196], ["Ge", 0.2291, 0.7209, 0.4213], ["Ge", 0.5143, 0.0015, 0.41], ["Ge", 0.7294, 0.1816, 0.4401], ["Ge", 0.481, 0.4764, 0.4205], ["Ge", 0.7799, 0.7604, 0.4176], ["Ge", 0.3701, 0.1203, 0.3756], ["Ge", 0.3731, 0.6171, 0.3783], ["Ge", 0.8719, 0.1143, 0.3845], ["Ge", 0.8817, 0.613, 0.3782], ["Si", 0.1337, 0.3774, 0.3747], ["Si", 0.1269, 0.8694, 0.3805], ["Si", 0.6376, 0.3649, 0.3867], ["Si", 0.641, 0.8708, 0.375], ["Si", 0.2431, 0.9947, 0.338], ["Si", 0.2504, 0.501, 0.3352], ["Si", 0.7545, 0.0014, 0.3368], ["Si", 0.7455, 0.4926, 0.3405], ["Ge", 0.9972, 0.2473, 0.3405], ["Ge", 0.0017, 0.7487, 0.338], ["Ge", 0.5066, 0.2535, 0.3399], ["Ge", 0.5015, 0.7489, 0.3387], ["Ge", 0.1264, 0.1236, 0.2958], ["Ge", 0.3736, 0.3764, 0.2958], ["Ge", 0.1264, 0.6236, 0.2958], ["Ge", 0.3736, 0.8764, 0.2958], ["Ge", 0.6264, 0.1236, 0.2958], ["Ge", 0.8736, 0.3764, 0.2958], ["Ge", 0.6264, 0.6236, 0.2958], ["Ge", 0.8736, 0.8764, 0.2958], ["Ge", 0.0014, 0.9986, 0.2526], ["Ge", 0.2486, 0.2514, 0.2526], ["Ge", 0.0014, 0.4986, 0.2526], ["Ge", 0.2486, 0.7514, 0.2526], ["Ge", 0.5014, 0.9986, 0.2526], ["Ge", 0.7486, 0.2514, 0.2526], ["Ge", 0.5014, 0.4986, 0.2526], ["Ge", 0.7486, 0.7514, 0.2526], ["Ge", 0.3736, 0.1236, 0.2103], ["Ge", 0.3736, 0.6236, 0.2103], ["Ge", 0.8736, 0.1236, 0.2103], ["Ge", 0.8736, 0.6236, 0.2103], ["Si", 0.1264, 0.3764, 0.2103], ["Si", 0.1264, 0.8764, 0.2103], ["Si", 0.6264, 0.3764, 0.2103], ["Si", 0.6264, 0.8764, 0.2103], ["Si", 0.2486, 0.9986, 0.169], ["Si", 0.2486, 0.4986, 0.169], ["Si", 0.7486, 0.9986, 0.169], ["Si", 0.7486, 0.4986, 0.169], ["Ge", 0.0014, 0.2514, 0.169], ["Ge", 0.0014, 0.7514, 0.169], ["Ge", 0.5014, 0.2514, 0.169], ["Ge", 0.5014, 0.7514, 0.169], ["Ge", 0.1264, 0.1236, 0.1268], ["Ge", 0.3736, 0.3764, 0.1268], ["Ge", 0.1264, 0.6236, 0.1268], ["Ge", 0.3736, 0.8764, 0.1268], ["Ge", 0.6264, 0.1236, 0.1268], ["Ge", 0.8736, 0.3764, 0.1268], ["Ge", 0.6264, 0.6236, 0.1268], ["Ge", 0.8736, 0.8764, 0.1268], ["Ge", 0.0001, 0.0026, 0.0813], ["Ge", 0.247, 0.2496, 0.0818], ["Ge", 0.0071, 0.4945, 0.0886], ["Ge", 0.2448, 0.7606, 0.0832], ["Ge", 0.5035, 0.005, 0.0797], ["Ge", 0.7488, 0.2499, 0.0805], ["Ge", 0.4986, 0.5028, 0.0848], ["Ge", 0.749, 0.755, 0.0852], ["Ge", 0.3655, 0.1303, 0.0338], ["Ge", 0.3782, 0.6324, 0.0431], ["Ge", 0.8817, 0.1301, 0.0336], ["Ge", 0.8813, 0.6216, 0.0524], ["Si", 0.1321, 0.3916, 0.0436], ["Si", 0.1386, 0.8983, 0.0395], ["Si", 0.6196, 0.3853, 0.0423], ["Si", 0.6529, 0.8895, 0.0399], ["Si", 0.3366, 0.986, 0.9767], ["Si", 0.2223, 0.5456, 0.0049], ["Si", 0.7534, 0.0175, 0.9875], ["Si", 0.7648, 0.5008, 0.0104], ["Ge", 0.9818, 0.3098, 0.9991], ["Ge", 0.0106, 0.7469, 0.0129], ["Ge", 0.4564, 0.3139, 0.0004], ["Ge", 0.5073, 0.7742, 0.0047], ["O", 0.7461, 0.7376, 0.915], ["Si", 0.1066, 0.3551, 0.8138], ["O", 0.6594, 0.7809, 0.7139], ["O", 0.9975, 0.7481, 0.677], ["O", 0.0187, 0.3794, 0.7754], ["O", 0.9962, 0.7719, 0.5536], ["Si", 0.2406, 0.8398, 0.9092], ["Si", 0.6762, 0.4216, 0.8303], ["O", 0.911, 0.4927, 0.7177], ["O", 0.9401, 0.6772, 0.8585], ["O", 0.9234, 0.2917, 0.5982], ["O", 0.6024, 0.1773, 0.7736], ["O", 0.5106, 0.2691, 0.951], ["O", 0.1274, 0.1194, 0.6752], ["O", 0.5447, 0.7922, 0.9533], ["Si", 0.268, 0.209, 0.7669], ["Si", 0.8673, 0.8156, 0.5673], ["O", 0.5827, 0.1299, 0.4307], ["Si", 0.614, 0.3054, 0.75], ["O", 0.5351, 0.7076, 0.7695], ["O", 0.1977, 0.1228, 0.5265], ["O", 0.1242, 0.5249, 0.9044], ["O", 0.838, 0.915, 0.6913], ["O", 0.9964, 0.5133, 0.6032], ["Si", 0.6146, 0.6368, 0.4855], ["Si", 0.8914, 0.297, 0.8657], ["O", 0.3869, 0.6085, 0.6112], ["Si", 0.2574, 0.1189, 0.6532], ["Si", 0.6711, 0.672, 0.682], ["O", 0.3626, 0.4584, 0.6731], ["O", 0.1079, 0.8291, 0.8904], ["O", 0.6594, 0.5478, 0.5205], ["O", 0.2222, 0.4507, 0.6051], ["O", 0.9937, 0.4158, 0.461], ["Si", 0.1256, 0.7851, 0.5733], ["O", 0.7308, 0.5543, 0.8397], ["O", 0.1433, 0.7213, 0.8214], ["Si", 0.5109, 0.0691, 0.7851], ["O", 0.7704, 0.4749, 0.5862], ["O", 0.3146, 0.6222, 0.7804], ["O", 0.4017, 0.8979, 0.5227], ["Si", 0.1222, 0.5159, 0.5771], ["Si", 0.294, 0.5311, 0.6379], ["O", 0.0384, 0.9456, 0.7301], ["O", 0.4316, 0.047, 0.9453], ["O", 0.1248, 0.6165, 0.4401], ["O", 0.5587, 0.8312, 0.8765], ["O", 0.0174, 0.0934, 0.5714], ["Si", 0.7774, 0.5619, 0.5478], ["O", 0.6286, 0.1102, 0.9034], ["O", 0.2779, 0.0093, 0.4637], ["O", 0.7829, 0.6999, 0.5619], ["Si", 0.4297, 0.6828, 0.8007], ["O", 0.1937, 0.6137, 0.6597], ["O", 0.5279, 0.7851, 0.5797], ["Si", 0.2588, 0.5579, 0.9176], ["Si", 0.5334, 0.8571, 0.5377], ["O", 0.9458, 0.277, 0.521], ["O", 0.2322, 0.9236, 0.9494], ["Si", 0.7449, 0.031, 0.528], ["O", 0.977, 0.8895, 0.829], ["O", 0.7274, 0.6026, 0.9771], ["Si", 0.3424, 0.8771, 0.6805], ["O", 0.5069, 0.5696, 0.4626], ["O", 0.2338, 0.093, 0.6058], ["Si", 0.0432, 0.778, 0.8505], ["Si", 0.9799, 0.5103, 0.7587], ["O", 0.3744, 0.3725, 0.439], ["O", 0.2246, 0.2741, 0.8077], ["O", 0.7788, 0.9876, 0.8557], ["O", 0.8838, 0.8582, 0.4414], ["O", 0.7897, 0.6993, 0.6572], ["O", 0.7371, 0.3256, 0.7251], ["O", 0.6839, 0.5406, 0.7014], ["O", 0.4314, 0.8361, 0.7148], ["O", 0.5526, 0.6062, 0.9074], ["Si", 0.1728, 0.0964, 0.4796], ["O", 0.7563, 0.0839, 0.4825], ["Si", 0.7882, 0.4392, 0.7002], ["O", 0.8891, 0.5165, 0.5211], ["O", 0.3364, 0.0189, 0.6759], ["O", 0.2838, 0.7019, 0.9165], ["O", 0.6325, 0.098, 0.9827], ["O", 0.7901, 0.1368, 0.5578], ["Si", 0.8827, 0.4236, 0.6116], ["O", 0.9292, 0.5845, 0.9403], ["O", 0.3807, 0.1205, 0.7722], ["O", 0.0223, 0.2835, 0.8453], ["Si", 0.3777, 0.3315, 0.6957], ["O", 0.1325, 0.811, 0.6207], ["O", 0.829, 0.4054, 0.6556], ["O", 0.1757, 0.9116, 0.5559], ["O", 0.104, 0.4449, 0.535], ["O", 0.8305, 0.9178, 0.5359], ["O", 0.4779, 0.5943, 0.8341], ["O", 0.1819, 0.2202, 0.4554], ["O", 0.4957, 0.022, 0.8318], ["O", 0.8984, 0.7835, 0.9749], ["Si", 0.4888, 0.5204, 0.8751], ["O", 0.9055, 0.4158, 0.8923], ["O", 0.1749, 0.6496, 0.5669], ["O", 0.2156, 0.8227, 0.6931], ["Si", 0.0013, 0.4713, 0.9232], ["Si", 0.4503, 0.8983, 0.8527], ["Si", 0.8268, 0.6792, 0.9505], ["Si", 0.8368, 0.9088, 0.8189], ["O", 0.1187, 0.6406, 0.9926], ["O", 0.5095, 0.3187, 0.716], ["Si", 0.0702, 0.0853, 0.7184], ["O", 0.5626, 0.6786, 0.6513], ["O", 0.8932, 0.5858, 0.788], ["O", 0.7994, 0.0002, 0.9403], ["O", 0.2899, 0.3134, 0.734], ["O", 0.7737, 0.7776, 0.8169], ["Si", 0.9842, 0.4133, 0.5095], ["O", 0.3895, 0.8819, 0.0046], ["Si", 0.4681, 0.7247, 0.6189], ["O", 0.3354, 0.9123, 0.8818], ["O", 0.5718, 0.4064, 0.8643], ["O", 0.7817, 0.3233, 0.835], ["O", 0.5644, 0.9528, 0.7619], ["Si", 0.8954, 0.9801, 0.7304], ["Si", 0.767, 0.0666, 0.8968], ["O", 0.467, 0.896, 0.4459], ["O", 0.2788, 0.7745, 0.4684], ["Si", 0.5495, 0.8237, 0.7411], ["O", 0.0437, 0.3627, 0.9527], ["O", 0.1577, 0.4883, 0.8237], ["O", 0.6129, 0.9785, 0.5388], ["O", 0.8763, 0.8631, 0.6138], ["O", 0.1005, 0.5893, 0.7548], ["O", 0.8568, 0.1794, 0.8917], ["Si", 0.6, 0.7411, 0.9123], ["O", 0.3975, 0.8129, 0.8179], ["O", 0.3853, 0.828, 0.6374], ["Si", 0.3551, 0.8942, 0.4768], ["O", 0.8279, 0.9642, 0.7736], ["Si", 0.1343, 0.7438, 0.6637], ["O", 0.723, 0.6638, 0.4545], ["Si", 0.1797, 0.6053, 0.7953], ["Si", 0.9208, 0.1978, 0.5618], ["Si", 0.1563, 0.0528, 0.5668], ["O", 0.9274, 0.1219, 0.7208], ["Si", 0.5489, 0.1324, 0.9437], ["O", 0.3559, 0.4888, 0.8902], ["Si", 0.8782, 0.8113, 0.6597], ["O", 0.6169, 0.4056, 0.786], ["O", 0.2822, 0.505, 0.9626], ["O", 0.1551, 0.1321, 0.7534], ["Si", 0.8324, 0.6478, 0.8265], ["O", 0.337, 0.2372, 0.661], ["O", 0.8452, 0.3923, 0.9929], ["O", 0.046, 0.0311, 0.4696], ["O", 0.5789, 0.7633, 0.5044]]}, "structure_after_r2scan": {"lattice_angstrom": [[11.229, 0.0, 0.0], [0.0, 11.229, 0.0], [0.0, 0.0, 33.221]], "sites_fractional": [["Ge", 0.9839, 0.9642, 0.4236], ["Ge", 0.2705, 0.2727, 0.4162], ["Ge", 0.0247, 0.504, 0.4182], ["Ge", 0.2236, 0.7152, 0.4206], ["Ge", 0.5087, 0.9996, 0.4102], ["Ge", 0.7205, 0.1727, 0.4364], ["Ge", 0.4771, 0.4755, 0.4195], ["Ge", 0.7763, 0.7605, 0.418], ["Ge", 0.3664, 0.1197, 0.3757], ["Ge", 0.3706, 0.6156, 0.3779], ["Ge", 0.8708, 0.1089, 0.3842], ["Ge", 0.8772, 0.6134, 0.3785], ["Si", 0.1326, 0.3766, 0.375], ["Si", 0.1261, 0.8664, 0.3806], ["Si", 0.6363, 0.3635, 0.3883], ["Si", 0.6382, 0.8713, 0.376], ["Si", 0.2415, 0.9931, 0.3374], ["Si", 0.249, 0.4997, 0.3347], ["Si", 0.7519, 0.9988, 0.3364], ["Si", 0.7445, 0.491, 0.3402], ["Ge", 0.9959, 0.2466, 0.3402], ["Ge", 0.0003, 0.7474, 0.3377], ["Ge", 0.506, 0.2523, 0.3401], ["Ge", 0.5004, 0.7486, 0.3384], ["Ge", 0.1264, 0.1236, 0.2958], ["Ge", 0.3736, 0.3764, 0.2958], ["Ge", 0.1264, 0.6236, 0.2958], ["Ge", 0.3736, 0.8764, 0.2958], ["Ge", 0.6264, 0.1236, 0.2958], ["Ge", 0.8736, 0.3764, 0.2958], ["Ge", 0.6264, 0.6236, 0.2958], ["Ge", 0.8736, 0.8764, 0.2958], ["Ge", 0.0014, 0.9986, 0.2526], ["Ge", 0.2486, 0.2514, 0.2526], ["Ge", 0.0014, 0.4986, 0.2526], ["Ge", 0.2486, 0.7514, 0.2526], ["Ge", 0.5014, 0.9986, 0.2526], ["Ge", 0.7486, 0.2514, 0.2526], ["Ge", 0.5014, 0.4986, 0.2526], ["Ge", 0.7486, 0.7514, 0.2526], ["Ge", 0.3736, 0.1236, 0.2103], ["Ge", 0.3736, 0.6236, 0.2103], ["Ge", 0.8736, 0.1236, 0.2103], ["Ge", 0.8736, 0.6236, 0.2103], ["Si", 0.1264, 0.3764, 0.2103], ["Si", 0.1264, 0.8764, 0.2103], ["Si", 0.6264, 0.3764, 0.2103], ["Si", 0.6264, 0.8764, 0.2103], ["Si", 0.2486, 0.9986, 0.169], ["Si", 0.2486, 0.4986, 0.169], ["Si", 0.7486, 0.9986, 0.169], ["Si", 0.7486, 0.4986, 0.169], ["Ge", 0.0014, 0.2514, 0.169], ["Ge", 0.0014, 0.7514, 0.169], ["Ge", 0.5014, 0.2514, 0.169], ["Ge", 0.5014, 0.7514, 0.169], ["Ge", 0.1264, 0.1236, 0.1268], ["Ge", 0.3736, 0.3764, 0.1268], ["Ge", 0.1264, 0.6236, 0.1268], ["Ge", 0.3736, 0.8764, 0.1268], ["Ge", 0.6264, 0.1236, 0.1268], ["Ge", 0.8736, 0.3764, 0.1268], ["Ge", 0.6264, 0.6236, 0.1268], ["Ge", 0.8736, 0.8764, 0.1268], ["Ge", 0.9971, 0.0037, 0.0815], ["Ge", 0.2446, 0.249, 0.0816], ["Ge", 0.0056, 0.4959, 0.0885], ["Ge", 0.2452, 0.7596, 0.0832], ["Ge", 0.5028, 0.0024, 0.0794], ["Ge", 0.7477, 0.2495, 0.0805], ["Ge", 0.4957, 0.5039, 0.0851], ["Ge", 0.7491, 0.755, 0.0855], ["Ge", 0.3504, 0.1148, 0.034], ["Ge", 0.3743, 0.6299, 0.0422], ["Ge", 0.8769, 0.1283, 0.0322], ["Ge", 0.8795, 0.6219, 0.0516], ["Si", 0.128, 0.3895, 0.0434], ["Si", 0.1336, 0.8949, 0.0404], ["Si", 0.6207, 0.3891, 0.0431], ["Si", 0.6502, 0.8839, 0.0386], ["Si", 0.332, 0.9774, 0.9752], ["Si", 0.2182, 0.5415, 0.0046], ["Si", 0.7447, 0.0153, 0.9873], ["Si", 0.764, 0.5001, 0.0102], ["Ge", 0.9767, 0.3086, 0.0001], ["Ge", 0.0086, 0.7438, 0.0108], ["Ge", 0.4712, 0.2837, 0.0035], ["Ge", 0.5054, 0.7689, 0.0041], ["O", 0.7391, 0.7293, 0.9135], ["Si", 0.0982, 0.3462, 0.8108], ["O", 0.6245, 0.7745, 0.7059], ["O", 0.9817, 0.7416, 0.6743], ["O", 0.0123, 0.3695, 0.7719], ["O", 0.9799, 0.7681, 0.5531], ["Si", 0.2343, 0.8277, 0.9083], ["Si", 0.6669, 0.4124, 0.8288], ["O", 0.8972, 0.4844, 0.716], ["O", 0.9327, 0.6659, 0.8571], ["O", 0.9113, 0.2817, 0.5971], ["O", 0.5889, 0.1696, 0.7718], ["O", 0.5024, 0.2628, 0.9509], ["O", 0.1128, 0.118, 0.674], ["O", 0.537, 0.7828, 0.9519], ["Si", 0.2565, 0.1971, 0.7645], ["Si", 0.85, 0.809, 0.5663], ["O", 0.5695, 0.1307, 0.4324], ["Si", 0.6012, 0.2978, 0.7482], ["O", 0.5285, 0.6986, 0.7681], ["O", 0.1916, 0.1154, 0.5256], ["O", 0.1187, 0.5135, 0.9037], ["O", 0.8205, 0.9038, 0.6917], ["O", 0.9811, 0.5047, 0.6006], ["Si", 0.6054, 0.6381, 0.4845], ["Si", 0.884, 0.2882, 0.8635], ["O", 0.3615, 0.6081, 0.6097], ["Si", 0.2427, 0.1097, 0.6519], ["Si", 0.6528, 0.6598, 0.6779], ["O", 0.3469, 0.4483, 0.6704], ["O", 0.1018, 0.8158, 0.8894], ["O", 0.6459, 0.5437, 0.5188], ["O", 0.2061, 0.442, 0.6028], ["O", 0.9827, 0.4101, 0.4586], ["Si", 0.111, 0.7769, 0.5712], ["O", 0.7208, 0.545, 0.8386], ["O", 0.1345, 0.7124, 0.8194], ["Si", 0.5001, 0.0589, 0.7829], ["O", 0.7568, 0.4614, 0.5829], ["O", 0.3051, 0.6138, 0.7778], ["O", 0.3873, 0.8977, 0.5215], ["Si", 0.1068, 0.5069, 0.5744], ["Si", 0.2753, 0.5225, 0.6361], ["O", 0.0254, 0.9382, 0.7274], ["O", 0.4239, 0.0406, 0.9432], ["O", 0.116, 0.6151, 0.4399], ["O", 0.5509, 0.8222, 0.8751], ["O", 0.0056, 0.0868, 0.5685], ["Si", 0.7644, 0.5538, 0.5458], ["O", 0.6218, 0.1047, 0.9019], ["O", 0.2695, 0.0065, 0.4612], ["O", 0.7698, 0.6899, 0.5622], ["Si", 0.421, 0.6719, 0.7986], ["O", 0.1728, 0.5997, 0.6589], ["O", 0.5067, 0.7853, 0.5792], ["Si", 0.2529, 0.5463, 0.9174], ["Si", 0.5178, 0.8566, 0.5369], ["O", 0.9295, 0.2716, 0.5191], ["O", 0.2282, 0.9112, 0.9487], ["Si", 0.7306, 0.0262, 0.5258], ["O", 0.9686, 0.88, 0.829], ["O", 0.7237, 0.5993, 0.9765], ["Si", 0.3252, 0.867, 0.683], ["O", 0.4986, 0.5756, 0.4602], ["O", 0.2189, 0.0817, 0.6048], ["Si", 0.0356, 0.7672, 0.8494], ["Si", 0.9697, 0.5007, 0.7565], ["O", 0.3738, 0.3705, 0.4394], ["O", 0.2166, 0.2652, 0.8052], ["O", 0.7699, 0.9764, 0.8553], ["O", 0.8807, 0.8567, 0.442], ["O", 0.7754, 0.6905, 0.6562], ["O", 0.7236, 0.3175, 0.7228], ["O", 0.67, 0.5334, 0.7005], ["O", 0.4006, 0.8347, 0.722], ["O", 0.5452, 0.5975, 0.9053], ["Si", 0.167, 0.0949, 0.4782], ["O", 0.7477, 0.0806, 0.4807], ["Si", 0.7742, 0.4321, 0.6982], ["O", 0.8766, 0.5114, 0.5187], ["O", 0.3145, 0.0078, 0.6761], ["O", 0.2781, 0.6904, 0.916], ["O", 0.6228, 0.0949, 0.9816], ["O", 0.7776, 0.1292, 0.5564], ["Si", 0.8685, 0.414, 0.6093], ["O", 0.9226, 0.5751, 0.9389], ["O", 0.3689, 0.1081, 0.7698], ["O", 0.0133, 0.275, 0.8422], ["Si", 0.3648, 0.3216, 0.6931], ["O", 0.1244, 0.7997, 0.6188], ["O", 0.8137, 0.4, 0.6534], ["O", 0.1619, 0.9033, 0.5542], ["O", 0.0901, 0.4347, 0.5327], ["O", 0.8107, 0.9089, 0.5344], ["O", 0.466, 0.5819, 0.8321], ["O", 0.1802, 0.2213, 0.456], ["O", 0.4854, 0.0115, 0.8297], ["O", 0.8969, 0.7772, 0.9721], ["Si", 0.4804, 0.5106, 0.8735], ["O", 0.9003, 0.4052, 0.8908], ["O", 0.1566, 0.6408, 0.5638], ["O", 0.1985, 0.8081, 0.692], ["Si", 0.9947, 0.4615, 0.9222], ["Si", 0.4419, 0.8874, 0.8511], ["Si", 0.8225, 0.6729, 0.9488], ["Si", 0.8287, 0.8984, 0.8184], ["O", 0.1172, 0.6374, 0.9912], ["O", 0.4957, 0.3123, 0.7144], ["Si", 0.0559, 0.0789, 0.7167], ["O", 0.5546, 0.6494, 0.6435], ["O", 0.8838, 0.5714, 0.7872], ["O", 0.7907, 0.9964, 0.9401], ["O", 0.276, 0.3002, 0.7309], ["O", 0.7668, 0.7669, 0.8155], ["Si", 0.9702, 0.4067, 0.5069], ["O", 0.3896, 0.8784, 0.0037], ["Si", 0.4539, 0.7154, 0.6176], ["O", 0.3279, 0.9006, 0.8806], ["O", 0.5631, 0.3962, 0.8629], ["O", 0.7732, 0.315, 0.8333], ["O", 0.5588, 0.9444, 0.76], ["Si", 0.8826, 0.9716, 0.7294], ["Si", 0.7597, 0.0586, 0.8958], ["O", 0.4606, 0.8926, 0.4457], ["O", 0.2709, 0.7708, 0.4677], ["Si", 0.5316, 0.8159, 0.7397], ["O", 0.0357, 0.3547, 0.9524], ["O", 0.1479, 0.4798, 0.8209], ["O", 0.5974, 0.978, 0.5376], ["O", 0.8572, 0.8583, 0.6128], ["O", 0.0884, 0.5825, 0.7526], ["O", 0.8502, 0.1701, 0.8894], ["Si", 0.5929, 0.7321, 0.911], ["O", 0.3892, 0.8013, 0.8166], ["O", 0.3877, 0.8165, 0.6432], ["Si", 0.3455, 0.8914, 0.4751], ["O", 0.8199, 0.9553, 0.7733], ["Si", 0.1183, 0.7324, 0.6616], ["O", 0.7187, 0.6675, 0.4561], ["Si", 0.1698, 0.5974, 0.7927], ["Si", 0.9079, 0.1908, 0.5596], ["Si", 0.1442, 0.0447, 0.5647], ["O", 0.9126, 0.1137, 0.7198], ["Si", 0.541, 0.1257, 0.9417], ["O", 0.3492, 0.4771, 0.8898], ["Si", 0.8611, 0.8043, 0.6584], ["O", 0.6065, 0.3966, 0.7845], ["O", 0.2776, 0.4951, 0.9626], ["O", 0.1414, 0.1214, 0.7523], ["Si", 0.8243, 0.6367, 0.8253], ["O", 0.3278, 0.225, 0.6587], ["O", 0.8401, 0.3892, 0.9926], ["O", 0.039, 0.0332, 0.4683], ["O", 0.5676, 0.7617, 0.505]]}, "definitions": "The barrier for holes is the channel's valence edge less the insulator's, and that for electrons is the insulator's conduction edge less the channel's. By our own rule, the glass's valence edge passes over one filled level for every 20 anions, which in oxides usually puts it 0.2 to 0.7 eV under the highest, and with nitrogen can put it further. Its conduction edge passes over up to as many empty levels that are spread over fewer than ten atoms.", "run_times": ["r²SCAN and HSE06 on the channel's crystal in our DFT code (8 atoms): 227 s on 16 vCPUs (AMD EPYC).", "melt, quench and vibrations of the glass with PET-MAD, 6 runs (117 atoms): 2,438 to 2,602 s each on 4 vCPUs (AMD EPYC).", "r²SCAN relaxation of the glass in our DFT code, 6 runs (117 atoms): 114 to 294 s each on 16 vCPUs (AMD EPYC, Intel Xeon).", "levels of the glass in our DFT code, once with HSE06 and twice with dielectric-dependent PBE0, 6 runs (117 atoms): 205 to 374 s each on 16 vCPUs (AMD EPYC, Intel Xeon).", "melt and quench of the insulator on the channel with PET-MAD, 10 runs (242 atoms): 993 to 1,383 s each on 16 vCPUs (AMD EPYC).", "r²SCAN relaxation of the stack in our DFT code, 10 runs (242 atoms): 190 to 1,127 s each on 16 vCPUs (AMD EPYC, Intel Xeon)."]}